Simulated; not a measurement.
{"formula": "SrMg2CrN4", "space_group": "Pmn2_1", "property": "infrared spectrum", "method": {"name": "r²SCAN, from the harmonic vibrations at Γ and the Born charges", "program": "dft", "known_error": "In our tests of r²SCAN on 200 measured infrared and Raman lines of 41 crystals, half of the frequencies were within 1.6% and nine in ten within 7%, soft ones worst, but no intensity was compared with a measurement."}, "notes": ["By symmetry, the optical modes are 10A2, seen in Raman spectra alone; and 13A1 + 9B1 + 13B2, seen in both Raman and infrared spectra.", "Only a few kinds of bond are examined in naming a mode's motion, so it may also stretch others.", "The lines are at their harmonic, transverse frequencies. Stability away from Γ wasn't calculated. Intensities are areas, averaged over directions and for a mole of the formula as it's written. A relative one has the largest as 100, and is null where symmetry forbids the line. Brackets give the direction of the field that is absorbed. Only the main shares of the kinetic energy are given.", "The remaining notes are on the crystal's structure and ground state.", "The gap in r²SCAN is typically 20 to 30% too narrow, by our tests."], "caution": "Some of these results are doubtful; see the notes after them.", "values": {"infrared_active_lines": 35, "strongest_line_cm-1": 769, "its_intensity_km_per_mol": 2347, "total_intensity_km_per_mol": 9000, "highest_polar_longitudinal_frequency_cm-1": 912, "lines": [{"frequency_cm-1": 91, "symmetry": "A2", "relative_intensity": null, "raman_active": true, "kinetic_energy": "Sr 73%, N 19%"}, {"frequency_cm-1": 100, "symmetry": "A1 (∥ c)", "relative_intensity": 0, "raman_active": true, "kinetic_energy": "Sr 83%"}, {"frequency_cm-1": 124, "symmetry": "B2 (∥ b)", "relative_intensity": 0, "raman_active": true, "kinetic_energy": "Sr 93%"}, {"frequency_cm-1": 154, "symmetry": "A2", "relative_intensity": null, "raman_active": true, "kinetic_energy": "Mg 59%, N 38%"}, {"frequency_cm-1": 166, "symmetry": "B2 (∥ b)", "relative_intensity": 3, "raman_active": true, "kinetic_energy": "Sr 54%, Cr 19%, N 18%"}, {"frequency_cm-1": 171, "symmetry": "B1 (∥ a)", "relative_intensity": 2, "raman_active": true, "kinetic_energy": "Sr 50%, N 21%, Mg 20%"}, {"frequency_cm-1": 175, "symmetry": "A1 (∥ c)", "relative_intensity": 4, "raman_active": true, "kinetic_energy": "Sr 58%, N 16%, Cr 16%"}, {"frequency_cm-1": 215, "symmetry": "A1 (∥ c)", "relative_intensity": 0, "raman_active": true, "kinetic_energy": "Cr 45%, N 28%, Mg 17%", "motion": "shifts CrN₄ groups"}, {"frequency_cm-1": 217, "symmetry": "B2 (∥ b)", "relative_intensity": 1, "raman_active": true, "kinetic_energy": "Cr 46%, N 32%", "motion": "shifts CrN₄ groups"}, {"frequency_cm-1": 240, "symmetry": "A2", "relative_intensity": null, "raman_active": true, "kinetic_energy": "Mg 77%, N 17%"}, {"frequency_cm-1": 255, "symmetry": "B1 (∥ a)", "relative_intensity": 0, "raman_active": true, "kinetic_energy": "Mg 78%, N 17%"}, {"frequency_cm-1": 269, "symmetry": "B2 (∥ b)", "relative_intensity": 7, "raman_active": true, "kinetic_energy": "N 68%, Mg 22%", "motion": "turns CrN₄ groups"}, {"frequency_cm-1": 270, "symmetry": "A2", "relative_intensity": null, "raman_active": true, "kinetic_energy": "Cr 54%, N 29%", "motion": "shifts CrN₄ groups"}, {"frequency_cm-1": 271, "symmetry": "A1 (∥ c)", "relative_intensity": 0, "raman_active": true, "kinetic_energy": "N 47%, Mg 36%"}, {"frequency_cm-1": 304, "symmetry": "B1 (∥ a)", "relative_intensity": 24, "raman_active": true, "kinetic_energy": "N 36%, Mg 33%, Cr 26%"}, {"frequency_cm-1": 306, "symmetry": "A2", "relative_intensity": null, "raman_active": true, "kinetic_energy": "Mg 88%"}, {"frequency_cm-1": 316, "symmetry": "B1 (∥ a)", "relative_intensity": 0, "raman_active": true, "kinetic_energy": "Mg 77%, N 19%"}, {"frequency_cm-1": 322, "symmetry": "A1 (∥ c)", "relative_intensity": 27, "raman_active": true, "kinetic_energy": "Mg 67%, N 21%"}, {"frequency_cm-1": 326, "symmetry": "A1 (∥ c)", "relative_intensity": 2, "raman_active": true, "kinetic_energy": "Mg 77%", "motion": "stretches Mg–N"}, {"frequency_cm-1": 345, "symmetry": "B2 (∥ b)", "relative_intensity": 3, "raman_active": true, "kinetic_energy": "Mg 89%", "motion": "stretches Mg–N"}, {"frequency_cm-1": 355, "symmetry": "A2", "relative_intensity": null, "raman_active": true, "kinetic_energy": "N 80%", "motion": "turns CrN₄ groups"}, {"frequency_cm-1": 374, "symmetry": "B2 (∥ b)", "relative_intensity": 17, "raman_active": true, "kinetic_energy": "Mg 57%, N 25%, Cr 17%"}, {"frequency_cm-1": 377, "symmetry": "B2 (∥ b)", "relative_intensity": 0, "raman_active": true, "kinetic_energy": "Mg 63%, N 33%"}, {"frequency_cm-1": 390, "symmetry": "A1 (∥ c)", "relative_intensity": 0, "raman_active": true, "kinetic_energy": "N 45%, Mg 41%"}, {"frequency_cm-1": 398, "symmetry": "B1 (∥ a)", "relative_intensity": 6, "raman_active": true, "kinetic_energy": "N 49%, Mg 45%", "motion": "stretches Mg–N"}, {"frequency_cm-1": 435, "symmetry": "A1 (∥ c)", "relative_intensity": 0, "raman_active": true, "kinetic_energy": "N 88%", "motion": "bends CrN₄ groups"}, {"frequency_cm-1": 437, "symmetry": "A2", "relative_intensity": null, "raman_active": true, "kinetic_energy": "N 59%, Mg 39%", "motion": "stretches Mg–N"}, {"frequency_cm-1": 438, "symmetry": "B1 (∥ a)", "relative_intensity": 0, "raman_active": true, "kinetic_energy": "N 97%", "motion": "turns CrN₄ groups"}, {"frequency_cm-1": 452, "symmetry": "B2 (∥ b)", "relative_intensity": 0, "raman_active": true, "kinetic_energy": "N 79%", "motion": "bends CrN₄ groups"}, {"frequency_cm-1": 492, "symmetry": "A1 (∥ c)", "relative_intensity": 2, "raman_active": true, "kinetic_energy": "N 87%", "motion": "bends CrN₄ groups"}, {"frequency_cm-1": 508, "symmetry": "B2 (∥ b)", "relative_intensity": 8, "raman_active": true, "kinetic_energy": "N 83%", "motion": "bends CrN₄ groups"}, {"frequency_cm-1": 509, "symmetry": "B1 (∥ a)", "relative_intensity": 0, "raman_active": true, "kinetic_energy": "N 81%, Mg 17%", "motion": "bends CrN₄ groups"}, {"frequency_cm-1": 512, "symmetry": "A2", "relative_intensity": null, "raman_active": true, "kinetic_energy": "N 89%", "motion": "bends CrN₄ groups"}, {"frequency_cm-1": 542, "symmetry": "B1 (∥ a)", "relative_intensity": 4, "raman_active": true, "kinetic_energy": "N 86%", "motion": "bends CrN₄ groups"}, {"frequency_cm-1": 545, "symmetry": "A1 (∥ c)", "relative_intensity": 2, "raman_active": true, "kinetic_energy": "N 84%", "motion": "bends CrN₄ groups"}, {"frequency_cm-1": 545, "symmetry": "B2 (∥ b)", "relative_intensity": 13, "raman_active": true, "kinetic_energy": "N 83%", "motion": "bends CrN₄ groups"}, {"frequency_cm-1": 550, "symmetry": "A2", "relative_intensity": null, "raman_active": true, "kinetic_energy": "N 84%, Mg 15%", "motion": "bends CrN₄ groups"}, {"frequency_cm-1": 683, "symmetry": "A1 (∥ c)", "relative_intensity": 0, "raman_active": true, "kinetic_energy": "N 71%, Cr 29%", "motion": "stretches Cr–N antisymmetrically"}, {"frequency_cm-1": 717, "symmetry": "A1 (∥ c)", "relative_intensity": 91, "raman_active": true, "kinetic_energy": "N 69%, Cr 31%", "motion": "stretches Cr–N antisymmetrically"}, {"frequency_cm-1": 728, "symmetry": "B2 (∥ b)", "relative_intensity": 52, "raman_active": true, "kinetic_energy": "N 76%, Cr 24%", "motion": "stretches Cr–N antisymmetrically"}, {"frequency_cm-1": 769, "symmetry": "B1 (∥ a)", "relative_intensity": 100, "raman_active": true, "kinetic_energy": "N 71%, Cr 29%", "motion": "stretches Cr–N antisymmetrically"}, {"frequency_cm-1": 772, "symmetry": "B2 (∥ b)", "relative_intensity": 1, "raman_active": true, "kinetic_energy": "N 77%, Cr 23%", "motion": "stretches Cr–N antisymmetrically"}, {"frequency_cm-1": 831, "symmetry": "A2", "relative_intensity": null, "raman_active": true, "kinetic_energy": "N 75%, Cr 25%", "motion": "stretches Cr–N antisymmetrically"}, {"frequency_cm-1": 886, "symmetry": "A1 (∥ c)", "relative_intensity": 2, "raman_active": true, "kinetic_energy": "N 98%", "motion": "stretches Cr–N symmetrically"}, {"frequency_cm-1": 897, "symmetry": "B2 (∥ b)", "relative_intensity": 6, "raman_active": true, "kinetic_energy": "N 94%", "motion": "stretches Cr–N"}]}, "structure": {"cell": {"a": 7.235, "b": 5.597, "c": 5.391}, "sites": [["Sr", "2a", 0, 0.1592, 0], ["Mg", "4b", 0.2433, 0.333, 0.4862], ["Cr", "2a", 0, 0.8011, 0.4772], ["N", "2a", 0, 0.1175, 0.512], ["N", "2a", 0, 0.739, 0.1604], ["N", "4b", 0.1924, 0.6755, 0.6116]], "relaxed_in": "r²SCAN", "starting_structure": "a calculated one from the Alexandria database"}, "ground_state": {"method": "r²SCAN", "program": "dft", "energy_above_hull_meV_per_atom": 43, "magnetic_order": "none"}, "notes_on_the_results": {"notes": ["The second strongest line, at 717 cm⁻¹, is 91% as strong as the strongest, so a small error could make them change places.", "The Born charges, as means over directions and each element's atoms, are 2.49 for Sr, 2.22 for Mg, 3.02 for Cr and −2.49 for N. A line's dipole needn't follow from the mean Born charges, since their principal values run from −4.80 to −1.28 for N."]}, "run_times": {"this_property": ["r²SCAN DFPT Γ-point phonons, permittivity and Born charges with their ground state (16 atoms, 72 k-points, further k-points of its own for the field's response): 31 s on 16 vCPUs (AMD EPYC)."]}}